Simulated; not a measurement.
{"formula": "Ba2In", "space_group": "Pnma", "property": "phonon-limited electrical resistivity", "method": {"name": "An attempt at harmonic phonons and their coupling to the electrons by linear response in r²SCAN, without spin–orbit coupling, and then at the Boltzmann equation, whose result our own script scales to the converged plasma energy", "program": "dft", "known_error": "In our tests it gave 0.35 to 1.6 times the measured resistivities of 37 compounds, and typically 0.85 times."}, "caution": "Some of these results are doubtful; see the notes after them.", "structure": {"cell": {"a": 8.243, "b": 5.926, "c": 10.975}, "sites": [["Ba", "4c", 0.0198, 0.25, 0.1899], ["Ba", "4c", 0.1729, 0.25, 0.5752], ["In", "4c", 0.2361, 0.25, 0.8955]], "relaxed_in": "r²SCAN", "starting_structure": "a calculated one from the Materials Project"}, "values": {"resistivity_300K_microohm_cm": null}, "ground_state": {"method": "r²SCAN", "program": "dft", "energy_above_hull_meV_per_atom": 10, "magnetic_order": "ferromagnetic", "kind_of_order_is_decided_in_this_method": false}, "notes_on_the_results": {"notes": ["No value is given. The ground state has moments, which a run in PBEsol didn't keep, and this calculation is of the crystal without them.", "The run's numbers follow all the same. They may be far off.", "The DFT code relaxed the crystal again in r²SCAN, where its volume is 0.4% smaller. Linear response gave its harmonic phonons and their coupling to the electrons, on a mesh that stands for a supercell 14 Å wide. The electrons' smearing of 0.4 eV, with which the phonons were calculated, can hide a weak charge-density wave. For the sums over the Fermi surface, the phonons and their coupling were interpolated onto a much denser mesh.", "By the Boltzmann equation, phonons give a perfect crystal 343 μΩ cm at 300 K, as the inverse of its mean conductivity. It is 316 along a, 453 along b and 296 along c.", "Carriers, in r²SCAN: a plasma energy of 1.89 eV, 1.91 states per eV per atom at the Fermi level, and a root mean square speed of 0.18 × 10⁶ m/s. The plasma energy is a root mean square over directions. It is 2.02 along a, 1.60 along b and 2.02 along c. The density of states is averaged over much less than 0.1 eV, and a mean over that range differs from it.", "Scattering: λ = 1.22, and λ_tr = 1.27 with each collision counted by how much it turns the current. Half of λ_tr comes from phonons under 5.0 meV. The lifetime, by Drude's formula, is 3.99 fs.", "In μΩ cm, the resistivity is 1207 λ_tr over the square of the plasma energy in eV, times 1.00 for how fully 300 K excites the phonons, and times 0.81 for the rest: the current favours the states that scatter least, and the bands change within kT of the Fermi level. With only the temperature and the phonons' excitation changed, as in Ziman's formula, it rises by 0.336% per K at 300 K, and falls to 82.7 μΩ cm at 77 K, where that formula errs high. Half of the resistivity at 77 K comes from phonons under 4.7 meV.", "The mean free path, weighted by the current, is 0.996 nm. That is so short that a real crystal's resistivity would begin to saturate, below this value. A square wire 8 nm wide along c, the best of three directions at right angles, would have 320 μΩ cm, if its walls scatter every electron diffusely. Wires in other directions may differ: in our two tests on cubic metals, they gave up to 7% more in NiAl, and about twice as much in ReO₃.", "By Drude's formula, the resistivity is scaled from the plasma energy on the Fermi surface's mesh to the converged one. The mean free path isn't scaled, and its change with the mesh isn't given. With an eighth of the points on the mesh for the Fermi surface, the resistivity comes out within 1%, and the wire's differs by 1%. The density of states on the mesh for the Fermi surface is 5% above the converged one, so λ is probably about as much too high. The figure that is given for the states at the Fermi level is the converged one, and not the mesh's. The phonons' own mesh wasn't refined. At q = (0, 0, 0.5), q = (0, 0.5, 0.5), q = (0.5, 0, 0), q = (0.5, 0, 0.5), q = (0.5, 0.5, 0) and q = (0.5, 0.5, 0.5) in the reciprocal axes of the cell that is given, where a distortion would double the primitive cell, the phonons are merely interpolated, so an instability there could be missed.", "The Fermi level lies on a narrow peak, where the density of states is 54% above its mean over about 0.2 eV either way. The smeared phonons don't feel that peak, and scattering would wash it out, so λ may be too high.", "The remaining notes are on the crystal's structure and ground state.", "Learned potentials relaxed some other structures of this formula and put them higher, and DFT didn't calculate them, so one may still be lower.", "The magnetic order is undecided, since the lowest states are too close to rank with confidence. DFT often gives a metal weak moments that the real one lacks, so this one's may not be real."]}, "run_times": {"this_property": ["r²SCAN single point (12 atoms, 24 k-points): 11 s on 4 vCPUs (AMD EPYC).", "r²SCAN relaxation, 2 runs (12 atoms): 11 s (168 k-points, 2 steps) and 14 s (80 k-points, 4 steps) on 16 vCPUs (AMD EPYC).", "r²SCAN DFPT electron–phonon coupling with its ground state, Boltzmann resistivity and Eliashberg equations (12 atoms, 32 k-points, 4-point q-mesh, 864-point fine k- and q-mesh): 3.6 h on 60 vCPUs (Intel Xeon).", "Together these used 214 vCPU-hours."]}}